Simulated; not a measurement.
{"title": "Selective deposition: H₂ [hydrogen] on what MoO₂Br₂ [dibromodioxomolybdenum] leaves on amorphous Si₃N₄ with 4.3 NH₂ and 4.3 NH per nm²", "notation": "A star marks what is bound to the surface. ·H marks a molecule or ligand that has taken up a hydrogen. ·H₂ marks one that has taken up two. Where an atom is called the face's, it may be the fragment's.", "series": [{"series": "Selective deposition: H₂ [hydrogen] on what MoO₂Br₂ [dibromodioxomolybdenum] leaves on each surface", "what_changes": "the surface"}, {"series": "Selective deposition: H₂ [hydrogen] on what each precursor leaves on amorphous Si₃N₄ with 4.3 NH₂ and 4.3 NH per nm²", "what_changes": "the precursor"}, {"series": "Selective deposition: each co-reactant on what MoO₂Br₂ [dibromodioxomolybdenum] leaves on amorphous Si₃N₄ with 4.3 NH₂ and 4.3 NH per nm²", "what_changes": "the co-reactant"}], "method": {"slab": "The slab was cut from a glass that learned NEP potentials quenched from the melt, and that r²SCAN+rVV10 relaxed to zero stress. Its lower part is held, and the cut bonds there are capped with H. The learned PET-MAD-S 1.6 annealed both the glass and the slab's top, and r²SCAN+rVV10 then chose among several forms. It carries the product of the fastest first reaction that was found, N–H* + MoO₂Br₂ → N–MoO₂Br* + HBr. For this record DFT relaxed all but the 39 held atoms of the slab's 108 (MoSi₃₁N₄₆H₂₇O₂Br), in a periodic cell of 10.73 by 10.87 Å at 87° (1.16 nm²) that is 27.5 Å high.", "dft": "Plane-wave PAW DFT, with a cutoff of 540 eV (around which the plane waves fade out), the Γ point alone, Gaussian smearing of 0.01 eV and a dipole correction. Each gas is one molecule in a box, at the same cutoff. Structures were converged on r²SCAN+rVV10's own forces, to 0.03 eV/Å unless a doubt says otherwise, by our optimiser, in which a learned potential only chooses the next point. Each energy is then a single point with a search for lower electronic states, magnetic ones included. The values in HSE06-D3(BJ), optB88-vdW, rev-vdW-DF2 and ωB97M-V are such single points on r²SCAN+rVV10's structures, and not those methods' own minima or saddles.", "search_for_poses": "The bound state is the lowest unreacted one that the searches for reactions met, so only places near the reacting sites were tried.", "search_for_reactions": "The sorts of reaction were chosen by rule, from the molecule's groups and the face's sites. Each was searched with the potential PET-MAD (PET-MAD-S 1.6, learned from r²SCAN without spin), with D3(BJ) added, from many docked starts at a few sites of each kind, by climbing from half-made bonds and by driving them. A second search with a learned potential proposed further paths. DFT followed the likeliest paths of the likeliest sorts, going by their tops and by how firmly their products are held. A product is its own path's, and a lower one may lie at another site. A saddle has a negative curvature in DFT, and was followed down on both sides. No barrier was searched for between the gas, the bound state and a path's own start. A lower path, or another reaction altogether, may exist.", "warnings": "The optimiser's points go through the program's interface for dynamics, which can warn of a trajectory's energy whenever the search jumps to an unrelated structure. A real change of electronic state at a given structure shows against its single point, and is then listed as a doubt.", "states": "All of these are r²SCAN+rVV10's, unless a key names another method. An atom's number is its place in the cell, and a bonded neighbour is any atom within about 1.3 times the sum of the covalent radii, which at a saddle can be a mere contact. Energies count from the surface before the step, with any arriving gas far away. An imaginary wavenumber is from DFT's curvature along a direction that the optimiser's model gave, so its size is a lower limit. A slab's gap and edges are those of the whole thin slab at its k-points, surface states and underside included, so they aren't the material's own. Where a molecule has no bound empty level, its LUMO is a state of its box. The dipole is the whole cell's, and is positive where its positive end is on top. Lists of vibrations hold the other atoms still, and so can give a smaller imaginary one. Positions are those of the molecule and the atoms that hold it, with the vacuum along +z."}, "known_errors": ["This method's transition states missed our check against measurements: r²SCAN+rVV10 put 18 of 19, mostly of small molecules on silicon and metals, lower against the gas than experiments do, and was off by 0.38 eV on average (76% of their mean size, or 3.7 decades in a rate at 250 °C), and rev-vdW-DF2 by 0.30 eV (59%). A second check judged r²SCAN+rVV10's mean errors by pass marks that we fixed beforehand. Its measurements are mostly of small molecules, and its desorptions mostly of weakly bound ones, near 200 K. The 55 free-energy barriers to desorption from metals were 22% off, mostly too high, which passes, but is no better than guessing one value for all (rev-vdW-DF2 was 30% off, mostly too low, and misses). Without Au and Ag r²SCAN+rVV10's error is 32%, which would miss. The 31 on bare oxides and graphite were 18% off, which passes (rev-vdW-DF2 was 29% off, and misses). The 20 prefactors of desorption were 1.5 decades off, mostly too high, which only just passes, but is no better than guessing one value for all. The 16 free-energy barriers to a first reaction on metals were 26% off, mostly too low, which misses (rev-vdW-DF2 was 26% off, mostly too low, and misses). The 14 free-energy barriers to a layer's decomposition on metals were 51% off, mostly too high, which misses, and is no better than guessing one value for all (rev-vdW-DF2 was 50% off, and misses). The worst was four times too high, in a perfect layer that left its fragments no free site, and 3 more layers gave no value. The 10 chances that a precursor reacts at a collision were 4.2 decades off, too high in 8, which misses, and is no better than guessing one value for all (rev-vdW-DF2 was 4.0 decades off, too high in 8, and misses). About half of those references are our estimates from the dose that saturates a face, whereas the calculation is for its best site. The 12 chances that H₂ or CH₄ reacts at a collision with a metal were 1.6 decades off, too high in 12, which passes (rev-vdW-DF2 was 1.0 decades off, too high in 10, and passes). The 43 full layers' densities were 27% off, which misses. On metals the outcome was right for 42 of 43 molecules that react on heating, and 18 of 27 that leave whole, which misses. Another 5 of its slowest cases hadn't ended. No rate was checked for a precursor of Mo, Ru or Hf, on a native oxide, or for any precursor on a layer.", "In r²SCAN+rVV10, 39 bound states moved by 0.02 eV on average (1% of the binding), and by 0.2 eV at most. The tops of 34 fastest reactions moved by 0.11 eV (11% of the barrier): four were lower by 0.1 to 0.5 eV, and three were higher, the worst by 0.8 and 1.2 eV. Once a slower reaction's top fell by 0.5 eV, which made it the fastest. Both searches share their potentials and their rules for sites, so they can miss the same path.", "Outside the rates, energies are electronic ones, extrapolated to no smearing, with no zero-point, thermal or entropy terms and no spin–orbit coupling. They hold for this slab and coverage, and the slab's size wasn't varied for this case.", "The face is one ideal slab, without steps, defects or impurities other than any that its description names, and it carries one such molecule in each cell.", "These are calculated steps on ideal slabs, and no forecast of whether or where a film grows, even where the methods agree. A rule that we built on such steps called 22 of 50 published cases of selective deposition rightly (44%), where always saying “no selectivity” gets 25.", "The Si₃N₄ slab isn't in its lowest form. The values here count from the slab as it was prepared, unless they say otherwise."], "doubts": ["This is one patch of 1.2 nm² of one glass, whose sites differ from each other and from other patches'. Its top has tetrahedra that share an edge, which may be unusually reactive.", "The fragment is taken as given. By r²SCAN+rVV10 at 250 °C and 10 Pa it forms at 10^4.1 s⁻¹ for each site. That first reaction has doubts of its own."], "binding": {"value": {"quantity": "adsorption energy, which is negative where it binds. With its sign turned it's the barrier to desorption, if none lies in the way of adsorption", "eV": {"r²SCAN+rVV10": -0.1, "HSE06-D3(BJ)": -0.13, "optB88-vdW": -0.13, "rev-vdW-DF2": -0.11, "ωB97M-V": -0.12}, "agreement": "The slab's 5 methods with dispersion agree on the sign, and span 0.03 eV, about a value near zero."}, "held_by": "no bond or hydrogen bond, going by distances", "shortest_distances_Å": {"its H to the face's N": 2.84}, "states": {"the surface alone": {"bonded_neighbours_Å": {"N72": "H90 1.01, Si69 1.73, Si59 1.75", "H87": "N68 1.01"}, "bader_charges_e": {"N72": -1.98, "H87": 0.4}, "gap_eV": {"r²SCAN+rVV10": 2.27, "HSE06-D3(BJ)": 3.29}, "band_edges_from_the_vacuum_eV": {"r²SCAN+rVV10": {"highest_filled": -5.83, "lowest_empty": -3.56}, "HSE06-D3(BJ)": {"highest_filled": -6.47, "lowest_empty": -3.18}}, "dipole_e_Å": -0.33}, "the free molecule": {"bonded_neighbours_Å": {"H109": "H110 0.74"}, "bader_charges_e": {"H109": 0.0}, "homo_lumo_gap_eV": {"r²SCAN+rVV10": 10.91, "HSE06-D3(BJ)": 11.49}}, "the bound molecule": {"bonded_neighbours_Å": {"N72": "H90 1.01, Si69 1.73, Si59 1.75", "H87": "N68 1.01", "H109": "H110 0.75"}, "bader_charges_e": {"N72": -1.97, "H87": 0.41, "H109": 0.03, "sum over the atoms from the gas": -0.01}, "gap_eV": {"r²SCAN+rVV10": 2.26, "HSE06-D3(BJ)": 3.29}, "dipole_e_Å": -0.33}}, "vibrations": {"method": "r²SCAN+rVV10, harmonic, with imaginary wavenumbers written as negative", "moving_atoms": "H2", "zero_point_energy_less_the_reactants_eV": 0.06, "wavenumbers_per_cm": [4344, 336, 325, 165, 145, 56]}, "positions_Å": "Si59 -0.69 -2.28 12.43; N68 -3.34 0.39 12.89; Si69 1.56 -1.52 12.84; N72 0.27 -2.05 13.87; H87 -3.41 -0.14 13.75; H90 0.37 -2.68 14.65; H109 -1.55 -0.47 15.39; H110 -2.06 -0.32 15.91"}, "reactions": [{"sort": "transfer of its hydrogen to the fragment's Br", "equation": "MoO₂Br* + H₂ → MoHO₂* + HBr", "reacting_bonds": {"where_the_path's_search_began": "at the grafted Mo, with the proton brought to an NH bonded to two Si", "bonds_to_form": ["Mo105–H109"], "bonds_to_break": ["H109–H110", "Mo105–Br108"], "pairs_that_the_search_drew_together": ["H110–Br108", "H110–N72"]}, "outcome": "Two saddles were found on the path.", "values": [{"quantity": "barrier, from the bound molecule to the highest saddle", "eV": {"r²SCAN+rVV10": 1.08, "HSE06-D3(BJ)": 1.03, "optB88-vdW": 1.17, "rev-vdW-DF2": 1.13, "ωB97M-V": 1.14}, "agreement": "The slab's 5 methods with dispersion span 0.14 eV, or 13% of r²SCAN+rVV10's value."}, {"quantity": "energy of the highest saddle, from the reactants apart", "eV": {"r²SCAN+rVV10": 0.98, "HSE06-D3(BJ)": 0.9, "optB88-vdW": 1.04, "rev-vdW-DF2": 1.03, "ωB97M-V": 1.02}, "agreement": "The slab's 5 methods with dispersion agree on the sign, and span 0.14 eV, or 14% of r²SCAN+rVV10's value."}, {"quantity": "reaction energy with all the products on the surface, from the reactants apart", "eV": {"r²SCAN+rVV10": 0.55, "HSE06-D3(BJ)": 0.33, "optB88-vdW": 0.59, "rev-vdW-DF2": 0.57, "ωB97M-V": 0.39}, "agreement": "The slab's 5 methods with dispersion agree on the sign, and span 0.26 eV, or 47% of r²SCAN+rVV10's value."}, {"quantity": "reaction energy with the by-product in the gas, from the reactants apart", "eV": {"r²SCAN+rVV10": 1.45, "HSE06-D3(BJ)": 1.34, "optB88-vdW": 1.45, "rev-vdW-DF2": 1.37, "ωB97M-V": 1.26}, "agreement": "The slab's 5 methods with dispersion agree on the sign, and span 0.19 eV, or 13% of r²SCAN+rVV10's value."}, {"quantity": "desorption energy of the by-product, which includes the surface's relaxation afterwards, with no barrier searched for", "eV": {"r²SCAN+rVV10": 0.9, "HSE06-D3(BJ)": 1.01, "optB88-vdW": 0.85, "rev-vdW-DF2": 0.79, "ωB97M-V": 0.87}, "agreement": "The slab's 5 methods with dispersion agree on the sign, and span 0.22 eV, or 24% of r²SCAN+rVV10's value."}], "states": [{"state": "the path's start", "is": "a minimum", "energy_eV": -0.08, "lengths_Å": {"Mo105–H109": 4.56, "H109–H110": 0.75, "Mo105–Br108": 2.5, "H110–Br108": 4.92, "H110–N72": 2.9}, "bonded_neighbours_Å": {"N72": "H90 1.01, Si69 1.73, Si59 1.75", "Mo105": "O106 1.69, O107 1.70, N103 1.97, N70 2.41, Br108 2.50", "Br108": "Mo105 2.50", "H109": "H110 0.75", "H110": "H109 0.75"}, "bader_charges_e": {"N72": -1.97, "Mo105": 2.48, "Br108": -0.54, "H109": -0.03, "H110": 0.02, "sum over the atoms from the gas": -0.01}, "gap_eV": {"r²SCAN+rVV10": 2.23, "HSE06-D3(BJ)": 3.26}, "dipole_e_Å": -0.33}, {"state": "saddle 1", "is": "a saddle", "energy_eV": 0.84, "lengths_Å": {"Mo105–H109": 1.93, "H109–H110": 1.05, "Mo105–Br108": 2.61, "H110–Br108": 3.1, "H110–N72": 1.24}, "angles_deg": {"H110–H109–Mo105": 131, "Br108–Mo105–H109": 74}, "imaginary_wavenumber_per_cm": 769, "bonded_neighbours_Å": {"N72": "H90 1.02, H110 1.24, Si69 1.82, Si59 1.83", "Mo105": "O106 1.68, O107 1.73, H109 1.93, N103 2.00, N70 2.51, Br108 2.61", "Br108": "Mo105 2.61", "H109": "Mo105 1.93", "H110": "N72 1.24"}, "bader_charges_e": {"N72": -1.78, "Mo105": 2.47, "Br108": -0.6, "H109": -0.42, "H110": 0.4}, "gap_eV": {"r²SCAN+rVV10": 3.1, "HSE06-D3(BJ)": 4.01}, "dipole_e_Å": -0.78}, {"state": "intermediate 1", "is": "a minimum", "energy_eV": 0.74, "lengths_Å": {"Mo105–H109": 1.78, "H109–H110": 1.64, "Mo105–Br108": 2.67, "H110–Br108": 3.63, "H110–N72": 1.04}}, {"state": "saddle 2", "is": "a saddle", "energy_eV": 0.98, "lengths_Å": {"Mo105–H109": 1.73, "H109–H110": 2.0, "Mo105–Br108": 3.35, "H110–Br108": 3.58, "H110–N72": 1.02}, "angles_deg": {"H110–H109–Mo105": 124, "Br108–Mo105–H109": 52}, "imaginary_wavenumber_per_cm": 74, "bonded_neighbours_Å": {"N72": "H90 1.02, H110 1.02, Si69 1.86, Si59 1.87", "Mo105": "O106 1.68, O107 1.73, H109 1.73, N103 1.97, N70 2.57", "Br108": "none", "H109": "Mo105 1.73", "H110": "N72 1.02"}, "bader_charges_e": {"N72": -1.69, "Mo105": 2.42, "Br108": -0.72, "H109": -0.38, "H110": 0.44}, "gap_eV": {"r²SCAN+rVV10": 2.51, "HSE06-D3(BJ)": 3.31}, "dipole_e_Å": -0.97}, {"state": "the path's end", "is": "a minimum", "energy_eV": 0.55, "lengths_Å": {"Mo105–H109": 1.72, "H109–H110": 2.84, "Mo105–Br108": 5.78, "H110–Br108": 5.4, "H110–N72": 1.02}, "bonded_neighbours_Å": {"N72": "H90 1.02, H110 1.02, Si59 1.87, Si69 1.90", "Mo105": "O106 1.69, O107 1.70, H109 1.72, N103 2.01, N70 2.38", "Br108": "none", "H109": "Mo105 1.72", "H110": "N72 1.02"}, "bader_charges_e": {"N72": -1.65, "Mo105": 2.41, "Br108": -0.78, "H109": -0.34, "H110": 0.42}, "gap_eV": {"r²SCAN+rVV10": 2.59, "HSE06-D3(BJ)": 3.44}, "dipole_e_Å": -0.86}, {"state": "the surface after the step", "is": "a minimum", "lengths_Å": {"Mo105–H109": 1.73}, "bonded_neighbours_Å": {"N72": "H90 1.01, Si69 1.73, Si59 1.75", "Mo105": "O106 1.70, O107 1.71, H109 1.73, N103 2.01, N70 2.32", "H109": "Mo105 1.73"}, "bader_charges_e": {"N72": -1.97, "Mo105": 2.42, "H109": -0.36}, "gap_eV": {"r²SCAN+rVV10": 3.03, "HSE06-D3(BJ)": 4.09}, "band_edges_from_the_vacuum_eV": {"r²SCAN+rVV10": {"highest_filled": -5.96, "lowest_empty": -2.93}, "HSE06-D3(BJ)": {"highest_filled": -6.62, "lowest_empty": -2.53}}, "dipole_e_Å": -0.42}, {"state": "the leaving gas", "is": "a molecule of HBr", "lengths_Å": {"H110–Br108": 1.42}, "bonded_neighbours_Å": {"Br108": "H110 1.42", "H110": "Br108 1.42"}, "bader_charges_e": {"Br108": -0.13, "H110": 0.13}, "homo_lumo_gap_eV": {"r²SCAN+rVV10": 6.8, "HSE06-D3(BJ)": 7.32}}], "vibrations_at_its_top": {"method": "r²SCAN+rVV10, harmonic, with imaginary wavenumbers written as negative", "moving_atoms": "H3BrMoNO", "zero_point_energy_less_the_reactants_eV": 0.24, "wavenumbers_per_cm": [3449, 3367, 1884, 1571, 1013, 962, 883, 725, 701, 628, 584, 419, 402, 257, 254, 229, 163, 92, 76, 65, -64]}, "positions_Å": {"saddle 2": "Si59 -0.14 8.55 12.34; Si69 2.21 9.34 12.77; N70 2.91 10.82 13.32; N72 0.89 8.66 13.89; H90 1.22 7.83 14.40; N103 1.71 12.45 14.90; Mo105 3.02 11.30 15.83; O106 2.88 11.85 17.42; O107 4.67 11.45 15.35; Br108 3.90 8.10 15.44; H109 2.02 9.90 15.97; H110 0.66 9.36 14.60", "the surface after the step": "Si59 -0.09 8.58 12.43; Si69 2.16 9.33 12.82; N70 2.95 10.82 13.31; N72 0.88 8.80 13.87; H90 0.98 8.16 14.64; N103 1.68 12.27 14.89; Mo105 3.17 11.13 15.61; O106 2.62 10.85 17.19; O107 4.67 11.94 15.61; H109 3.58 9.48 15.27"}, "notes_on_the_results": {"doubts": ["At its path's end the HBr has given its proton to another atom, so its desorption energy includes its forming again."]}}, {"sort": "transfer of its hydrogen to the fragment's O", "equation": "MoO₂Br* + H₂ → MoHOBr(OH)*", "reacting_bonds": {"where_the_path's_search_began": "at the grafted Mo, with the molecule's hydrogen going straight to the O", "bonds_to_form": ["H110–O106", "Mo105–H109"], "bonds_to_break": ["H109–H110"]}, "outcome": "One saddle was found on the path. Another proposed path has a saddle 0.11 eV lower in r²SCAN+rVV10, but was passed over, as its product was poorer or its other stages higher or not found.", "values": [{"quantity": "barrier, from the bound molecule to the highest saddle", "eV": {"r²SCAN+rVV10": 1.93, "HSE06-D3(BJ)": 2.08, "optB88-vdW": 2.03, "rev-vdW-DF2": 1.95, "ωB97M-V": 2.12}, "agreement": "The slab's 5 methods with dispersion span 0.19 eV, or 10% of r²SCAN+rVV10's value."}, {"quantity": "energy of the highest saddle, from the reactants apart", "eV": {"r²SCAN+rVV10": 1.84, "HSE06-D3(BJ)": 1.95, "optB88-vdW": 1.9, "rev-vdW-DF2": 1.84, "ωB97M-V": 2.0}, "agreement": "The slab's 5 methods with dispersion agree on the sign, and span 0.16 eV, or 9% of r²SCAN+rVV10's value."}, {"quantity": "reaction energy with all the products on the surface, from the reactants apart", "eV": {"r²SCAN+rVV10": 0.59, "HSE06-D3(BJ)": 0.55, "optB88-vdW": 0.7, "rev-vdW-DF2": 0.67, "ωB97M-V": 0.44}, "agreement": "The slab's 5 methods with dispersion agree on the sign, and span 0.26 eV, or 44% of r²SCAN+rVV10's value."}], "states": [{"state": "the saddle", "is": "a saddle", "energy_eV": 1.84, "lengths_Å": {"H110–O106": 1.12, "Mo105–H109": 1.92, "H109–H110": 1.27}, "angles_deg": {"H109–H110–O106": 135, "H110–H109–Mo105": 72}, "imaginary_wavenumber_per_cm": 1179, "bonded_neighbours_Å": {"Mo105": "O107 1.71, O106 1.81, H109 1.92, H110 1.96, N103 1.96, N70 2.36, Br108 2.57", "O106": "H110 1.12, Mo105 1.81", "H109": "Mo105 1.92", "H110": "O106 1.12, Mo105 1.96"}, "bader_charges_e": {"Mo105": 2.46, "O106": -0.94, "H109": -0.41, "H110": 0.48, "sum over the atoms from the gas": 0.07}, "gap_eV": {"r²SCAN+rVV10": 1.32, "HSE06-D3(BJ)": 2.31}, "dipole_e_Å": -0.24}, {"state": "the path's end", "is": "a minimum", "energy_eV": 0.59, "lengths_Å": {"H110–O106": 0.96, "Mo105–H109": 1.67, "H109–H110": 1.9}, "bonded_neighbours_Å": {"Mo105": "H109 1.67, O107 1.68, O106 1.99, N103 1.98, N70 2.32, Br108 2.57", "O106": "H110 0.96, Mo105 1.99", "H109": "Mo105 1.67", "H110": "O106 0.96"}, "bader_charges_e": {"Mo105": 2.31, "O106": -1.09, "H109": -0.21, "H110": 0.56, "sum over the atoms from the gas": 0.35}, "gap_eV": {"r²SCAN+rVV10": 2.38, "HSE06-D3(BJ)": 3.41}, "dipole_e_Å": -0.02}]}], "other_sorts_that_were_searched": [{"sort": "addition of its H–H to the fragment's oxygen", "equation": "MoO₂Br* + H₂ → (MoO₂Br·H₂)*, with its H–H bond parted", "outcome": "The potential ranked it behind those above, so DFT didn't follow it."}], "rates": {"about": "Rates are by transition-state theory, from each named method's energies on r²SCAN+rVV10's structures, with a value for each temperature. The spread is the range of the methods' logarithms. rev-vdW-DF2 and optB88-vdW are close kin, so their agreement shows little. Gases are ideal, with their translation, rigid rotation, symmetry number and spin. Calculated vibrations are r²SCAN+rVV10's harmonic ones, of the whole molecule and of the surface's light atoms that it engages. A small imaginary one counts as real, and any under 50 cm⁻¹ is raised to that. Estimated vibrations come from a rule of ours, which turns a gas's rigid motions into soft vibrations and is fitted to calculated ones, so their prefactors are only typical ones. On 919 calculated states, most of them outside that fit, it misses the free energy's thermal part by 12% on average (about 13-fold in a rate at 280 °C), and by far more with bulky ligands, so it's shifted to match a like calculated state where there is one. Where H₂ meets a precursor's fragment, the estimate for a top or an added product is instead the median of the like calculated ones, which misses those by 7% on average. Every site is taken to cover 0.2 nm², to match the calculated one, to ignore its neighbours and to trap each molecule that strikes it while it's empty. Desorption follows from that by detailed balance. “At once” marks a constant over kT/h, about 10¹³ s⁻¹, where this theory fails and no spread is given. A reaction's rate is how fast an unreacted site is converted for good, if that were its only reaction. A product can fall back until its by-product leaves, or until a further step uses it up, which is assumed to take a second. Only the time that a site spends unreacted is counted, so a rate can exceed that step's. The rate includes the wait for a molecule, so it can't exceed the collisions, and methods that all reach that limit may still differ on the barrier. Tunnelling, other conformers and a weakly bound molecule's free gliding are left out, so the spread isn't the whole error. These are single steps on an ideal face, and not rates of growth.", "celsius": [150, 250, 350, 450], "gas_pressure_Pa": 10, "log10_collisions_with_a_site_per_second": [5.3, 5.2, 5.2, 5.1], "the_whole_molecule": {"vibrations": "calculated", "entropy_of_adsorption_J_per_mol_K_at_250_C_and_1_bar": -73, "desorption": {"log10_prefactor_per_second_at_250_C": 12.8, "arrhenius_activation_energy_eV_at_250_C": {"r²SCAN+rVV10": 0.01, "rev-vdW-DF2": 0.02, "optB88-vdW": 0.04, "HSE06-D3(BJ)": 0.04, "ωB97M-V": 0.03}, "log10_rate_constant_per_second": {"r²SCAN+rVV10": [12.7, 12.8, 12.8, 12.7], "rev-vdW-DF2": [12.6, 12.7, 12.7, 12.7], "optB88-vdW": [12.3, 12.4, 12.5, 12.5], "HSE06-D3(BJ)": [12.3, 12.4, 12.5, 12.5], "ωB97M-V": [12.5, 12.6, 12.6, 12.6], "spread": [0.4, 0.4, 0.3, 0.2]}}, "log10_share_of_sites_taken_if_it_did_not_react": {"r²SCAN+rVV10": [-7.5, -7.6, -7.6, -7.6], "rev-vdW-DF2": [-7.4, -7.5, -7.5, -7.5], "optB88-vdW": [-7.0, -7.2, -7.3, -7.3], "HSE06-D3(BJ)": [-7.1, -7.2, -7.3, -7.4], "ωB97M-V": [-7.2, -7.4, -7.4, -7.5], "spread": [0.5, 0.4, 0.3, 0.3]}}, "reactions": [{"equation": "MoO₂Br* + H₂ → MoHO₂* + HBr", "vibrations": "calculated", "over_its_transition_state_from_the_bound_molecule": {"log10_prefactor_per_second_at_250_C": 9.9, "arrhenius_activation_energy_eV_at_250_C": {"r²SCAN+rVV10": 1.16, "rev-vdW-DF2": 1.22, "optB88-vdW": 1.25, "HSE06-D3(BJ)": 1.12, "ωB97M-V": 1.23}, "log10_rate_constant_per_second": {"r²SCAN+rVV10": [-3.9, -1.3, 0.5, 1.8], "rev-vdW-DF2": [-4.6, -1.8, 0.1, 1.4], "optB88-vdW": [-5.0, -2.1, -0.2, 1.2], "HSE06-D3(BJ)": [-3.4, -0.8, 0.9, 2.1], "ωB97M-V": [-4.7, -1.9, 0.0, 1.4], "spread": [1.6, 1.3, 1.1, 0.9]}}, "log10_reverse_rate_constant_per_second": {"r²SCAN+rVV10": [7.4, 8.4, 9.0, 9.5], "rev-vdW-DF2": [7.2, 8.2, 8.9, 9.4], "optB88-vdW": [7.4, 8.3, 9.0, 9.5], "HSE06-D3(BJ)": [5.8, 7.1, 8.0, 8.6], "ωB97M-V": [5.0, 6.4, 7.4, 8.1], "spread": [2.4, 2.0, 1.6, 1.4]}, "desorption_of_its_by_product": {"log10_prefactor_per_second_at_250_C": 15.6, "arrhenius_activation_energy_eV_at_250_C": {"r²SCAN+rVV10": 0.7, "rev-vdW-DF2": 0.59, "optB88-vdW": 0.65, "HSE06-D3(BJ)": 0.81, "ωB97M-V": 0.67}, "log10_rate_constant_per_second": {"r²SCAN+rVV10": [7.2, 8.8, 9.9, 10.6], "rev-vdW-DF2": [8.5, 9.8, 10.7, 11.4], "optB88-vdW": [7.8, 9.3, 10.3, 11.0], "HSE06-D3(BJ)": [5.9, 7.7, 9.0, 9.9], "ωB97M-V": [7.5, 9.1, 10.1, 10.8], "spread": [2.6, 2.1, 1.7, 1.5]}}, "log10_chance_that_a_colliding_molecule_reacts_before_it_leaves": {"r²SCAN+rVV10": [-17.1, -14.2, -12.3, -11.0], "rev-vdW-DF2": [-17.2, -14.4, -12.6, -11.2], "optB88-vdW": [-17.4, -14.6, -12.7, -11.3], "HSE06-D3(BJ)": [-15.9, -13.3, -11.6, -10.4], "ωB97M-V": [-17.2, -14.4, -12.6, -11.2], "spread": [1.5, 1.3, 1.1, 0.9]}, "log10_rate_per_site_per_second_if_it_were_the_only_reaction": {"r²SCAN+rVV10": [-11.8, -9.0, -7.1, -5.8], "rev-vdW-DF2": [-11.9, -9.2, -7.4, -6.1], "optB88-vdW": [-12.2, -9.4, -7.5, -6.2], "HSE06-D3(BJ)": [-10.7, -8.1, -6.4, -5.2], "ωB97M-V": [-11.9, -9.2, -7.4, -6.1], "spread": [1.5, 1.3, 1.1, 1.0]}}, {"equation": "MoO₂Br* + H₂ → MoHOBr(OH)*", "note": "By r²SCAN+rVV10 at 250 °C its product mostly falls back, so its rate rests on the assumed further step, and would be higher if that is quicker.", "vibrations": "calculated and estimated", "over_its_transition_state_from_the_bound_molecule": {"log10_prefactor_per_second_at_250_C": 10.4, "log10_rate_constant_per_second": {"r²SCAN+rVV10": [-12.4, -8.0, -5.1, -2.9], "rev-vdW-DF2": [-12.5, -8.2, -5.2, -3.0], "optB88-vdW": [-13.5, -8.9, -5.8, -3.6], "HSE06-D3(BJ)": [-14.1, -9.4, -6.2, -3.9], "ωB97M-V": [-14.5, -9.8, -6.5, -4.2], "spread": [2.1, 1.8, 1.4, 1.3]}}, "log10_rate_per_site_per_second_if_it_were_the_only_reaction": {"r²SCAN+rVV10": [-20.0, -17.7, -16.5, -15.7], "rev-vdW-DF2": [-20.4, -18.4, -17.1, -16.2], "optB88-vdW": [-20.9, -18.8, -17.4, -16.5], "HSE06-D3(BJ)": [-21.1, -17.3, -16.2, -15.4], "ωB97M-V": [-21.8, -17.2, -15.3, -14.6], "spread": [1.8, 1.6, 2.1, 1.9]}}]}, "run_times": ["r²SCAN+rVV10 relaxation, with the learned potential PET-MAD choosing the steps, 8 runs (108 to 110 atoms): 34 to 188 s each on 16 vCPUs (AMD EPYC, Intel Xeon).", "r²SCAN+rVV10 single point, with a search for lower electronic states, 16 runs (108 to 110 atoms): 71 to 307 s each on 16 vCPUs (AMD EPYC, Intel Xeon).", "r²SCAN+rVV10 relaxation of a molecule in the DFT code, with the learned potential PET-MAD choosing the steps, 2 runs (2 atoms): 13 to 21 s each on 8 vCPUs (AMD EPYC, Intel Xeon).", "r²SCAN+rVV10 single point of a molecule in the DFT code, with a search for lower electronic states, 2 runs (2 atoms): 18 to 24 s each on 8 vCPUs (AMD EPYC, Intel Xeon).", "search for the step's paths with the learned potential PET-MAD and D3(BJ), 3 runs (110 atoms): 981 to 2,936 s each on 16 vCPUs (AMD EPYC, Intel Xeon).", "first guesses at the step's saddles with the learned potential PET-MAD and D3(BJ), 3 runs (110 atoms): 263 to 342 s each on 16 vCPUs (AMD EPYC, Intel Xeon).", "searches for saddles and their ends with a learned potential, and not DFT, 9 runs (110 atoms): 4 to 228 s each on one shared H100.", "turning groups about their bonds, with no energies, 3 runs: 2 to 3 s each on 4 vCPUs (Intel Xeon).", "checks of the proposed structures with the learned potential PET-MAD and D3(BJ), 3 runs (110 atoms): 133 to 212 s each on 8 vCPUs (Intel Xeon).", "r²SCAN+rVV10 search for saddles and their ends in the DFT code, with the learned potential PET-MAD choosing the steps, 2 runs (110 atoms): 705 to 1,865 s each on 32 vCPUs (AMD EPYC, Intel Xeon).", "anneals by molecular dynamics, and relaxations with a learned potential, and not DFT, 2 runs (108 to 110 atoms): 50 to 81 s each on one shared H100.", "rev-vdW-DF2 single point of a molecule in the DFT code, with a search for lower electronic states, 2 runs (2 atoms): 10 to 24 s each on 8 vCPUs (AMD EPYC, Intel Xeon).", "optB88-vdW single point of a molecule in the DFT code, with a search for lower electronic states, 2 runs (2 atoms): 10 s each on 8 vCPUs (AMD EPYC).", "HSE06-D3(BJ) single point of a molecule in the DFT code, with a search for lower electronic states, 2 runs (2 atoms): 9 to 25 s each on 8 vCPUs (AMD EPYC, Intel Xeon).", "ωB97M-V single point of a molecule in the DFT code, with a search for lower electronic states, 2 runs (2 atoms): 25 to 58 s each on 8 vCPUs (AMD EPYC, Intel Xeon).", "rev-vdW-DF2 single point, with a search for lower electronic states (108 atoms): 72 s on 16 vCPUs (Intel Xeon).", "optB88-vdW single point, with a search for lower electronic states (108 atoms): 37 s on 16 vCPUs (AMD EPYC).", "HSE06-D3(BJ) single point, with a search for lower electronic states (108 atoms): 146 s on 16 vCPUs (AMD EPYC).", "ωB97M-V single point, with a search for lower electronic states (108 atoms): 779 s on 16 vCPUs (Intel Xeon).", "rev-vdW-DF2 single points on 5 structures in the DFT code, with a search for lower electronic states (110 atoms): 313 s on 16 vCPUs (AMD EPYC).", "optB88-vdW single points on 5 structures in the DFT code, with a search for lower electronic states (110 atoms): 191 s on 16 vCPUs (AMD EPYC).", "HSE06-D3(BJ) single points on 5 structures in the DFT code, with a search for lower electronic states (110 atoms): 569 s on 16 vCPUs (AMD EPYC).", "ωB97M-V single points on 5 structures in the DFT code, with a search for lower electronic states (110 atoms): 2,675 s on 16 vCPUs (AMD EPYC).", "rev-vdW-DF2 single points on 3 structures in the DFT code, with a search for lower electronic states (110 atoms): 98 s on 16 vCPUs (AMD EPYC).", "optB88-vdW single points on 3 structures in the DFT code, with a search for lower electronic states (110 atoms): 126 s on 16 vCPUs (AMD EPYC).", "HSE06-D3(BJ) single points on 3 structures in the DFT code, with a search for lower electronic states (110 atoms): 446 s on 16 vCPUs (AMD EPYC).", "ωB97M-V single points on 3 structures in the DFT code, with a search for lower electronic states (110 atoms): 1,244 s on 16 vCPUs (AMD EPYC).", "r²SCAN+rVV10 force constants by finite differences in the DFT code, 7 runs (108 to 110 atoms): 49 to 590 s each on 16 vCPUs (AMD EPYC, Intel Xeon).", "r²SCAN+rVV10 force constants by finite differences in the DFT code, 2 runs (2 atoms): 25 to 65 s each on 8 vCPUs (AMD EPYC, Intel Xeon)."]}